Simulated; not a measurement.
{"step": "CoCp2* → Co(cyclo[CCHCHCHCH])(Cp)* + H*", "abbreviations": {"Cp": "cyclopentadienyl, C5H5"}, "face": "CoAl(110)", "about": "Part of a network of reactions for the thermal atomic layer deposition of CoAl on itself. The slab was cut from the crystal at rev-vdW-DF2's lattice (a = 2.839 Å), and is 6.2 Å thick, with its lowest 50% of atoms held and Al and Co outermost. It's the face that NiAl and RhAl have lowest in rev-vdW-DF2, and its surface energy is 5% above that of CoAl's own lowest, (210), at the middle of the film's range of chemical potentials. In rev-vdW-DF2's tests of this slab with Cl, CO and an adatom, a finer k-mesh than the energies' moved an energy of adsorption by up to 0.02 eV (0.8%), a wider cell (where the site was the same) by 0.006 eV (0.3%), and more held layers by 0.04 eV (1.9%), where the percentages are of those energies' mean size. The clean slab has no moment in rev-vdW-DF2, but r²SCAN+rVV10 has a magnetic state that is 41 meV an atom lower, which isn't used.", "method": "Plane-wave PAW DFT in our DFT code. rev-vdW-DF2 made the structures and vibrations, from starts that learned potentials proposed, and r²SCAN+rVV10, optB88-vdW and RPBE are single points on those structures. optB88-vdW is close kin to rev-vdW-DF2, so their agreement shows little, and RPBE has no dispersion, so it binds large fragments too weakly. A star marks what is adsorbed. Each fragment is alone in its cell on a clean face, where a film that grows is crowded and rough. Energies are electronic, with no zero-point energy unless they say so. The slab is Al56Co56, with its lowest 56 atoms held, in a cell of 1.60 nm² by 25 Å, with a dipole correction. Its k-mesh is 2×2 shifted for structures and 2×2 shifted for energies, which are extrapolated from a Gaussian smearing of 0.2 eV. Each energy had a search for lower electronic states. rev-vdW-DF2's also tested for a magnet, and the other methods have spin only where it found one. Wavenumbers are with the slab held still, so by the reduced mass the stretch of a bond to one of its atoms is too low, by up to about half where that atom is much the lighter. Reactants and products are each at their lowest found, and apart, from runs that aren't among those timed here. For a metal complex that any cycle doses, a whole silane, H2, O2, O3 and N2O, that is only among the forms in which it lands from the gas. Free molecules and solids were relaxed in rev-vdW-DF2 too, in cells and meshes of their own, and each method has one cutoff for them and the slab. Atoms count as bonded within 1.22 times the sum of their covalent radii plus 0.1 Å, and hollows of different stacking aren't told apart.", "search": "The learned potential PET-MAD began 18 scans and 40 guesses with the bonds half made, and refined the lowest, which it also tried at 24 other places. Another learned potential climbed from 32 copies of the lowest tops. DFT tried 3 of the lowest paths, and a lower one may exist. Moves between sites and conformers are taken to be faster than the step. One calculator jumped between all these structures, which is the likely cause of any warning on its trajectory's energy.", "known_errors": ["Against 15 barriers of small molecules on Ru, Rh, Ir and NiAl, derived from measurements (three are those of functionals that match molecular beams, one of them RPBE), the mean absolute error was 0.41 eV (46% of the mean size) in rev-vdW-DF2, 0.50 (55%) in r²SCAN+rVV10, 0.35 (39%) in optB88-vdW and 0.16 (18%) in RPBE. On average rev-vdW-DF2 put the 7 from the gas 0.56 eV (77%) too low, the 5 splittings on the surface 0.29 eV (31%) too low and the 3 recombinations 0.28 eV (22%) too high. In rev-vdW-DF2, 29 differences between them of over 0.2 eV (0.87 on average) were 58% off, and 86% had the right sign. So rev-vdW-DF2 missed our pass mark (0.2 eV and 25%, with differences under 50% off and 85% right in sign). RPBE met it. Trends between faces are barely tested. No measured case had a halogen, a precursor or a large ligand, or was on Mo or a silicide.", "In all 26 whole reactions that were checked against tabulated enthalpies (of metal halides, carbonyls and RuO₄), all four methods put the way from the gaseous precursor to the film too far uphill, by a mean 1.6 to 1.9 eV a molecule (47% to 57% of the mean size). Their spread doesn't show this error, and how it's shared among the steps is unknown.", "A random 162 steps were searched again on PET-MAD alone, about three times as hard and from another seed. In rev-vdW-DF2 its top was over 0.1 eV lower (about 14% of a typical barrier) in 24, and that much higher in 11. Only 10 of the lower ones were converged saddles that lead to the products, and those were at most 0.5 eV lower.", "As a test of the program alone, VASP made r²SCAN+rVV10 single points on the same structures for 1099 steps of smaller fragments without spin. Its barriers differed from our DFT code's by a mean 0.004 eV (0.6% of their mean size), and by at most 0.03."], "outcome": "The top is a saddle that was converged on DFT's forces, with a negative curvature along its mode. DFT relaxations from its two sides gave the structures before and after it. Those could stop at 0.05 eV/Å, so either may be a shelf and no true minimum.", "top_above_the_reactants_eV": {"rev-vdW-DF2": 0.08, "r²SCAN+rVV10": 0.14, "optB88-vdW": 0.09, "RPBE": 0.1, "range": "0.06 eV, 59% of their mean size (0.06 eV without RPBE)"}, "top_above_the_free_molecule_eV": {"rev-vdW-DF2": -1.26, "r²SCAN+rVV10": -1.31, "optB88-vdW": -1.11, "RPBE": 0.22, "range": "1.53 eV, 157% of their mean size (0.20 eV without RPBE)", "signs": "differ, but only by RPBE's"}, "reaction_energy_eV": {"rev-vdW-DF2": -1.8, "r²SCAN+rVV10": -1.74, "optB88-vdW": -1.78, "RPBE": -1.45, "range": "0.35 eV, 21% of their mean size (0.06 eV without RPBE)", "signs": "agree"}, "rates": {"about": "By transition-state theory, at kT/h over the highest in free energy of the top and the two sides, with no tunnelling, diffusion or count of equivalent paths. Where two fragments meet, a constant is per site, and is to be multiplied by both coverages. The adsorbate's atoms vibrate harmonically on a rigid slab, with imaginary modes and those under 50 cm⁻¹ raised to that, which understates the entropy of what is loosely bound.", "°C": [200, 300, 400], "forward": {"rev-vdW-DF2_zero_point_change_to_the_top_eV": -0.07, "rev-vdW-DF2_prefactor_over_the_top_at_300_°C_per_s": "1.2e+13", "log10_rate_constant_per_s": {"rev-vdW-DF2": [12.8, 13.0, 13.0], "r²SCAN+rVV10": [12.2, 12.4, 12.6], "optB88-vdW": [12.7, 12.9, 13.0], "RPBE": [12.6, 12.8, 12.9], "range": [0.6, 0.6, 0.4], "range_without_RPBE": [0.6, 0.6, 0.4]}}, "backward": {"rev-vdW-DF2_zero_point_change_to_the_top_eV": 0.01, "rev-vdW-DF2_prefactor_over_the_top_at_300_°C_per_s": "1.6e+13", "log10_rate_constant_per_s": {"rev-vdW-DF2": [-7.0, -3.4, -0.9], "r²SCAN+rVV10": [-7.0, -3.4, -0.9], "optB88-vdW": [-6.9, -3.4, -0.9], "RPBE": [-3.5, -0.5, 1.5], "range": [3.5, 2.9, 2.4], "range_without_RPBE": [0.1, 0.0, 0.0]}}, "from_the_gas": {"about": "Of an ideal gas that is trapped at every collision, and then either leaves or takes this step, on 15 sites a nm².", "collisions_per_site_and_s_at_10_Pa": [5900.0, 5300.0, 4900.0], "log10_chance_per_collision": {"rev-vdW-DF2": [0.0, 0.0, 0.0], "r²SCAN+rVV10": [0.0, 0.0, 0.0], "optB88-vdW": [0.0, 0.0, 0.0], "RPBE": [-7.2, -6.8, -6.5], "range": [7.2, 6.8, 6.5], "range_without_RPBE": [0.0, 0.0, 0.0]}}}, "in_rev-vdW-DF2": {"apart": {"CoCp2*": "C to 1 Co (×2); H to 1 Co (×2)", "Co(cyclo[CCHCHCHCH])(Cp)*": "Co to 2 Al and 2 Co; C to 1 Co (×2); C to 1 Al and 1 Co; C to 1 Al", "H*": "H to 2 Co"}, "along_the_path": {"before": {"eV_against_the_top_on_the_structures_mesh": -0.06, "parting_C20–H21_Å": 1.21, "bonded": "C to 1 Co; C to 1 Al and 2 Co; H to 1 Co"}, "top": {"eV_against_the_top_on_the_structures_mesh": 0.0, "parting_C20–H21_Å": 1.48, "bonded": "C to 1 Co; C to 1 Al and 2 Co; H to 1 Co"}, "after": {"eV_against_the_top_on_the_structures_mesh": -0.77, "parting_C20–H21_Å": 2.81, "bonded": "C to 1 Co; C to 1 Al and 2 Co; H to 2 Co"}}, "at_the_top": {"bonds_to_the_slab_Å": {"C18–Co(s)": [2.22], "C20–Co(s)": [1.96, 2.18], "C20–Al(s)": [2.37], "H21–Co(s)": [1.52]}, "own_bonds_Å": {"Co1–C2": 2.05, "Co1–C4": 2.06, "C2–C4": 1.43, "Co1–C6": 2.07, "C4–C6": 1.43, "Co1–C8": 2.06, "C6–C8": 1.43, "Co1–C10": 2.05, "C2–C10": 1.43, "C8–C10": 1.43, "Co1–C12": 2.01, "Co1–C14": 2.01, "C12–C14": 1.43, "Co1–C16": 2.02, "C14–C16": 1.42, "Co1–C18": 2.12, "C16–C18": 1.45, "Co1–C20": 2.27, "C12–C20": 1.49, "C18–C20": 1.5}, "bader_charge_e": -0.22, "bader_charges_e": {"Co1": 0.7, "C2": -0.1, "C4": -0.1, "C6": -0.1, "C8": -0.1, "C10": -0.1, "C12": -0.19, "C14": -0.09, "C16": -0.1, "C18": -0.2, "C20": -0.42}, "work_function_eV": {"clean": 5.01, "with_it": 3.69}, "d_band_centre_of_the_bonded_atoms_when_clean_eV": -0.72, "largest_move_of_a_slab_atom_Å": 0.2, "wavenumbers_cm-1": "664i 32 38 48 67 74 147 161 212 246 295 341 372 384 394 463 472 477 556 562 568 726 783 798 806 809 814 816 823 833 844 877 886 903 922 994 996 1008 1041 1042 1045 1061 1071 1107 1240 1245 1292 1334 1336 1357 1382 1404 1407 1878 3051 3096 3111 3123 3125 3135 3138 3146 3153", "structure_Å": "Co1 0.00 0.00 3.73; C2 -0.94 -1.12 5.17; H3 -0.65 -2.13 5.46; C4 -1.87 -0.77 4.14; H5 -2.39 -1.47 3.49; C6 -1.94 0.65 4.07; H7 -2.52 1.23 3.35; C8 -1.05 1.19 5.05; H9 -0.86 2.25 5.23; C10 -0.43 0.10 5.74; H11 0.31 0.17 6.53; C12 1.00 -1.19 2.45; H13 0.83 -2.26 2.39; C14 1.90 -0.55 3.36; H15 2.55 -1.06 4.06; C16 1.75 0.85 3.21; H17 2.26 1.62 3.78; C18 0.83 1.11 2.12; H19 0.27 2.04 2.08; C20 0.40 -0.19 1.51; H21 -1.08 -0.32 1.45; Co(s) 1.40 0.99 -0.02; Al(s) 1.54 -1.49 -0.11; Co(s) -0.78 -0.52 -0.03"}}, "notes": ["CoCp2* is taken as it lands from the gas, with no full bond from its Co to the slab. A form with one may be much lower, and may be the one in which it lands on another face.", "Whatever has over nine atoms other than H is in a wider cell than the rest. Each energy is taken against its own cell's clean slab.", "In RPBE the reactant lies above the free molecule at this structure, so that method's rates here mean little."], "doubts": ["Some of these results are doubtful; see the notes after them."], "notes_on_the_results": {"doubts": ["CoCp2* had the program's warning on its electronic state: unconfirmed nonmagnetic state.", "Co(cyclo[CCHCHCHCH])(Cp)* has a moment, but r²SCAN+rVV10 would make the whole slab a magnet. So that method ran without spin, and its energy includes rev-vdW-DF2's change with spin, of -0.06 eV.", "Co(cyclo[CCHCHCHCH])(Cp)* has a moment in RPBE that differs from rev-vdW-DF2's by over 2 μB, so that energy may include the slab's own magnetism.", "Co(cyclo[CCHCHCHCH])(Cp)* has a ring that lies on the slab, and holds its Co by only one carbon, so it's well on the way to splitting."]}, "run_times": ["a search for a fragment's poses with the learned potential PET-MAD (133 atoms): 1,696 s on 16 vCPUs (AMD EPYC).", "a search for a step's saddles with the learned potential PET-MAD (133 atoms): 1,187 s on 16 vCPUs (AMD EPYC).", "rev-vdW-DF2 search for a saddle and its ends in our DFT code, with the learned potential PET-MAD choosing the steps, 2 runs (133 atoms): 1,143 to 1,553 s each on 16 vCPUs (AMD EPYC).", "rev-vdW-DF2 relaxation of a slab in our DFT code (112 atoms): 90 s on 16 vCPUs (AMD EPYC).", "rev-vdW-DF2 single point on a slab in our DFT code, with a search for lower electronic states, 3 runs (112 to 133 atoms): 39 to 2,723 s each on 16 vCPUs (AMD EPYC).", "r²SCAN+rVV10 single point on a slab in our DFT code, with a search for lower electronic states, 2 runs (112 to 133 atoms): 229 to 306 s each on 16 vCPUs (AMD EPYC).", "optB88-vdW single point on a slab in our DFT code, with a search for lower electronic states, 2 runs (112 to 133 atoms): 47 to 59 s each on 16 vCPUs (AMD EPYC).", "RPBE single point on a slab in our DFT code, with a search for lower electronic states, 2 runs (112 to 133 atoms): 37 to 54 s each on 16 vCPUs (AMD EPYC).", "searches for saddles and their ends with a learned potential, and not DFT (133 atoms): 29 s on one shared H100.", "rev-vdW-DF2 force constants of an adsorbate by finite differences in our DFT code, 4 runs (133 atoms): 886 to 1,565 s each on 16 vCPUs (AMD EPYC)."]}